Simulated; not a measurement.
{"formula": "LaMnPdGe2", "space_group": "I-4m2", "property": "magnetic ground state among collinear orders", "method": {"name": "r²SCAN", "program": "dft", "known_error": "On metals of V to Ni other than oxides and halides in our tests, it told rightly whether a magnet has a net moment or is an antiferromagnet in 82 of 96, made strong magnets' net moments 14% too large on average, and gave moments to 13 of 22 that have no magnetic order. Its competing phases and elements may have used any of our builds. Put on one zero, their energies agreed within 0.13 meV per atom in nine of ten, but about one magnetic run in fifty ended in another state."}, "notes": ["The moments are spins alone, and a site's is that within a sphere whose radius is about 0.4 of its atom's shortest bond.", "The polarisation is averaged over about 0.1 eV.", "Moments that are too large can reverse the polarisation's sign, as they do in iron.", "In our tests r²SCAN made most magnetic metals' net moments too large, a few by over half. A weak moment can be several times too large, and even a large one may not be real."], "caution": "Some of these results are doubtful; see the notes after them.", "values": {"magnetic_order": "ferromagnetic", "kind_of_order_is_decided_in_this_method": true, "net_moment_μB_per_formula_unit": 4.15, "magnetisation_T": 0.49, "site_moments_μB": {"La": 0.04, "Mn": 3.86, "Pd": 0.12, "Ge": -0.05}, "spin_polarisation_at_fermi_level_percent": 14, "list_of_orders": [{"order": "parallel spins", "energy_meV_per_magnetic_atom": 0}, {"order": "spins opposed in 1/4 of the Mn–Mn pairs at 4.28 Å and 1/4 at 6.13 Å", "energy_meV_per_magnetic_atom": 8.7}, {"order": "spins opposed in half of the Mn–Mn pairs at 4.28 Å and half at 6.13 Å", "energy_meV_per_magnetic_atom": 40}, {"order": "spins opposed in none of the Mn–Mn pairs at 4.28 Å and all at 6.13 Å", "energy_meV_per_magnetic_atom": 50}, {"order": "spins opposed in all of the Mn–Mn pairs at 4.28 Å and half at 6.13 Å", "energy_meV_per_magnetic_atom": 63}]}, "structure": {"cell": {"a": 4.283, "c": 10.665}, "sites": [["La", "2a", 0, 0, 0], ["Mn", "2c", 0, 0.5, 0.25], ["Pd", "2d", 0, 0.5, 0.75], ["Ge", "4e", 0, 0, 0.381]], "relaxed_in": "r²SCAN", "starting_structure": "a calculated one from the Open Quantum Materials Database"}, "ground_state": {"method": "r²SCAN", "program": "dft", "energy_above_hull_meV_per_atom": 0}, "notes_on_the_results": {"notes": ["By their coarse meshes of k-points, the list's energies can be several meV off.", "This is the lowest state found from five collinear starts. The list's distances and energies, per Mn, are from rougher runs with fewer k-points, on the structure relaxed from parallel spins. With the two compared states relaxed and with the full k-points, the best other state lies 7.4 meV per Mn higher. The best other state turns over less often than the simplest orders do, as with two layers up and two down, or unevenly, as with one spin in four. Against parallel spins, the lowest of the simplest lies at +30 meV per Mn with the full k-points."]}}